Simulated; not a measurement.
{"formula": "CaAu2Zn9", "space_group": "I4_1/amd", "property": "Mössbauer parameters", "of": {"nucleus": "197Au"}, "method": {"name": "r²SCAN", "program": "dft", "known_error": "Those of linear gold(I) were 11 to 38% too small, and those of square-planar gold(III) up to 1.9 mm/s off, most of all where the measured one is near zero."}, "notes": ["Spin–orbit coupling is left out, which can move the gradients at and beside Au. In our tests it moved some heavy elements' by next to nothing, and Bi's in Bi₂Se₃ by over half.", "The line was fitted to shifts from −1.47 to +2.45 mm/s, so one outside that range may be further off."], "values": {"sites": {"Au": {"isomer_shift_mm_per_s": null, "quadrupole_splitting_mm_per_s": 1.43, "Vzz_1e21_V_per_m2": 13.4, "asymmetry": 0.17, "Vzz_axis": "at 76° to its shortest bond (to Zn)"}}}, "structure": {"origin_choice": 2, "cell": {"a": 10.659, "c": 6.899}, "sites": [["Ca", "4a", 0, 0.75, 0.125], ["Au", "8d", 0, 0, 0.5], ["Zn", "4b", 0, 0.25, 0.375], ["Zn", "32i", 0.1216, 0.0406, 0.1749]], "relaxed_in": "r²SCAN", "starting_structure": "a calculated one from the Alexandria database"}, "ground_state": {"method": "r²SCAN", "program": "dft", "energy_above_hull_meV_per_atom": 6, "magnetic_order": "none"}, "notes_on_the_results": {"notes": ["The parameters are for atoms at rest. Velocities are for the γ ray of 77.3 keV. The splitting has the sign of eQVzz, for the ground level's tabulated quadrupole moment Q of +547 mb (Stone, IAEA, INDC(NDS)-0833, 2021).", "At Au the isomer shift comes out as +3.31 mm/s.", "By Löwdin's projections in the DFT code, Au's d orbitals hold 9.75 electrons, and dxy + dx²−y² − (dxz + dyz)/2 − dz² is −0.02, with z along the axis of Vzz. These counts move charge from anions to cations, so they compare only between sites with like neighbours, and to about 0.03 electron. A positive imbalance makes Vzz more positive, but uneven p orbitals, which aren't counted, often outweigh it.", "The isomer shift is against a source in Pt, from the density at the nucleus by a straight line that is fitted to the measured shifts of 12 sites. It misses those by nearly a fifth of their range, so the shift isn't given as a value."]}, "run_times": {"this_property": ["r²SCAN single point with electric field gradients (24 atoms, 500 k-points): 82 s on 4 vCPUs (Intel Xeon).", "r²SCAN single point with electric field gradients on a coarser k-mesh as a check (24 atoms, 256 k-points): 80 s on 4 vCPUs (Intel Xeon).", "r²SCAN single point (24 atoms, 256 k-points): 43 s on 16 vCPUs (Intel Xeon).", "Together these used 22 vCPU-minutes."]}}